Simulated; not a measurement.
{"formula": "Li2PbCeSe4", "space_group": "P2/m", "property": "orbital make-up of the electronic states", "method": {"name": "r²SCAN, with Löwdin's projections of the states", "program": "our DFT code", "known_error": "In our tests on 61 crystals, our DFT code and VASP agreed within 0.05 eV on a centre and 1 point on a share nine times in ten, but another choice of orbitals often changes a share by 10 to 60% of itself, and typically moves a centre by 0.1 eV, or by 0.3 for an early metal's d and 0.7 for a metal's p."}, "notes": ["Our DFT code projects the states on free atoms' orbitals, made orthogonal by Löwdin's method, and our own script averages over energy, so counts and shares are approximate.", "A shell's centre is the mean energy of the middle 80% of its filled states, over all its element's atoms, and its marks are the means around their 10% and 90% points. Its count includes its share of the bonds, so a formally empty shell has one too.", "Energies are from the valence-band top, and states are counted down to −12 eV, or −17 for Pb 6s, Pb 6p, Ce 5d and Se 4p. A shell may have gaps between its marks, so its centre is a mean and needn't be a level. Weight in a distant band can pull a mark far out, and the centre too.", "The shares of the highest filled and the lowest empty state are means over any states that are degenerate with them. Those within 0.3 eV can differ, since a flatter band nearby can outweigh that state.", "The rest of the states lies in shells that aren't named, such as most elements' outer s, or in no orbital, as between the atoms. Most metals' empty p shells aren't projected on, so their neighbours' counts and shares take in part of that weight.", "The d shell of Ce is wide enough to take in part of the neighbours' states, so its weight in the filled states can be too high.", "These states are calculated without spin–orbit coupling, which would split Ce 4f, Pb 6p and Se 4p, and could mix or swap the make-up of the band edges.", "The remaining notes are on the crystal's structure and ground state.", "r²SCAN leaves the 4f electron of trivalent Ce at the Fermi level, which can make an insulator a metal. A partly filled 4f shell has several states in r²SCAN, and a calculation can end in one that is up to 0.1 eV per atom above the lowest.", "The ground state's two gaps alone don't show whether spin–orbit coupling has inverted the bands.", "Without spin–orbit coupling, the gap in r²SCAN of a compound of Pb, Bi or Po can be far wider than the real one, as it is in PbTe and Bi₂Te₃.", "With spin–orbit coupling a gap in r²SCAN is usually too narrow, unless the bands are inverted, so it needn't be nearer the real one than the gap without."], "caution": "The crystal's structure or ground state is in some doubt; see the notes after the results.", "values": {"filled_shells": {"Pb 6s": {"electrons_per_atom": 1.9, "centre_eV": -6.86, "lower_mark_eV": -9.3, "upper_mark_eV": -0.8}, "Pb 6p": {"electrons_per_atom": 1.6, "centre_eV": null, "lower_mark_eV": null, "upper_mark_eV": -1.6}, "Ce 5d": {"electrons_per_atom": 2.1, "centre_eV": null, "lower_mark_eV": null, "upper_mark_eV": -1.3}, "Ce 4f": {"electrons_per_atom": 1.0, "centre_eV": -1.24, "lower_mark_eV": -2.2, "upper_mark_eV": -0.4}, "Se 4p": {"electrons_per_atom": 4.7, "centre_eV": -2.13, "lower_mark_eV": -3.5, "upper_mark_eV": -0.9}}, "shares_within_0.3_eV_of_the_valence_band_top_percent": {"Se 4p": 61, "Ce 4f": 15, "Pb 6s": 15, "Ce 5d": 6, "Pb 6p": 1, "the rest": 2}, "shares_within_0.3_eV_of_the_conduction_band_bottom_percent": {"Ce 4f": 97, "Se 4p": 2, "Ce 5d": 1}, "shares_of_the_highest_filled_state_percent": {"Se 4p": 55, "Ce 4f": 26, "Pb 6s": 14, "Ce 5d": 3, "the rest": 1}, "shares_of_the_lowest_empty_state_percent": {"Ce 4f": 99, "the rest": 1}}, "structure": {"cell": {"a": 6.895, "b": 4.188, "c": 7.345, "beta": 110.41}, "sites": [["Li", "1a", 0, 0, 0], ["Li", "1f", 0, 0.5, 0.5], ["Pb", "1e", 0.5, 0.5, 0], ["Ce", "1g", 0.5, 0, 0.5], ["Se", "2m", 0.2414, 0, 0.7249], ["Se", "2n", 0.2437, 0.5, 0.2601]], "relaxed_in": "r²SCAN", "starting_structure": "a calculated one from the Alexandria database"}, "ground_state": {"method": "r²SCAN", "program": "our DFT code", "energy_above_hull_meV_per_atom": 50, "magnetic_order": "none"}, "notes_on_the_results": {"notes": ["Part of Pb 6p lies far down, among the s bands, which pull its lower mark down to −12.0 eV, and can pull its centre too, which comes out at −3.84 eV, so neither is given as a value.", "Part of Ce 5d lies far down, among the s bands, which pull its lower mark down to −11.9 eV, and can pull its centre too, which comes out at −3.52 eV, so neither is given as a value.", "The remaining notes are on the crystal's structure and ground state.", "Its Ce comes out tetravalent, with no moment, which is doubtful in a compound without N, O, F or Cl: in our tests Ce was trivalent in all 30 such compounds that had a gap and a measured structure, though most of their formulas ask for that. So the real crystal, if it exists, may have moments on Ce, and then a narrower gap or none, whatever the method's usual error."]}, "run_times": {"this_property": ["Our DFT code, r²SCAN single point with density of states (8 atoms, 175 k-points, 936-point k-mesh for the density of states): 42 s on 16 vCPUs (Intel Xeon)."]}}